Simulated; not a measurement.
{"formula": "Ca2Sn3O8", "space_group": "P6_3mc", "property": "band gap under pressure", "method": {"name": "r²SCAN, from cells of slightly less and more volume with the shape and atoms relaxed, at 0 K", "program": "dft", "known_error": "In our tests of r²SCAN on nine mostly stiff crystals without moments, the gap's dE/d ln V was on average 1.0 eV from the measured one and its dE/dP 7 meV per GPa, though a soft crystal's error per GPa can be many times that."}, "notes": ["The slopes leave out spin–orbit coupling, which can change them.", "The remaining notes are on the crystal's structure and ground state.", "The gap in r²SCAN is typically 20 to 30% too narrow, by our tests."], "caution": "The crystal's structure or ground state is in some doubt; see the notes after the results.", "structure": {"cell": {"a": 6.391, "c": 10.432}, "sites": [["Ca", "2b", "1/3", "2/3", 0], ["Ca", "2b", "1/3", "2/3", 0.3845], ["Sn", "6c", 0.1643, 0.8357, 0.6693], ["O", "2a", 0, 0, 0.065], ["O", "2b", "1/3", "2/3", 0.7772], ["O", "6c", 0.161, 0.839, 0.2626], ["O", "6c", 0.4765, 0.5235, 0.5597]], "relaxed_in": "r²SCAN", "starting_structure": "a calculated one from the Alexandria database"}, "values": {"gap_slope_with_pressure_meV_per_GPa": 48.0, "gap_slope_with_log_volume_eV": -5.18, "least_direct_gap_slope_with_log_volume_eV": -5.35, "hydrostatic_bulk_modulus_GPa": 108}, "ground_state": {"method": "r²SCAN", "program": "dft", "energy_above_hull_meV_per_atom": 81, "band_gap_eV": 2.84, "band_gap_with_spin_orbit_eV": 2.84, "magnetic_order": "none"}, "notes_on_the_results": {"notes": ["With 2% less and more volume (steps of 0.02 in ln V), and the shape and atoms relaxed, the pressure changes by +2.25 and −2.07 GPa, which is a bulk modulus of 108 GPa. Each 1% of volume changes a by 0.17% and c by 0.65%.", "The r²SCAN gap changes by +105 meV when squeezed and by −102 meV when stretched, so dE/d ln V is −5.18 eV and dE/dP is 48.0 meV per GPa.", "The least direct gap changes by +109 meV when squeezed and by −105 meV when stretched, so its dE/d ln V is −5.35 eV and its dE/dP is 49.6 meV per GPa.", "The remaining notes are on the crystal's structure and ground state.", "Another structure of this formula, one from the Materials Project in space group C2/m, lies 65 meV per atom below the crystal."]}, "run_times": {"this_property": ["r²SCAN relaxation in a fixed cell, 5 runs (26 atoms, 144 k-points): from 17 s (2 steps) to 34 s (4 steps) on 16 vCPUs (AMD EPYC), summing to 2.0 min.", "r²SCAN single point with band energies, 3 runs (26 atoms, 48 k-points): from 12 s (bands at 36 k-points) to 20 s (bands at 35 k-points) on 16 vCPUs (AMD EPYC), summing to 46 s.", "Together these used 45 vCPU-minutes."]}}